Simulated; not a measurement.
{"formula": "CeAgSn", "space_group": "P6_3mc", "property": "electric field gradients and quadrupole couplings", "method": {"name": "r²SCAN", "program": "dft", "known_error": "In our tests on 74 crystals, none a known magnet or with a U, 83 quadrupole couplings lay typically 10% from the measured ones, but small ones can be far off, and in four salts with nearly degenerate d orbitals Fe's Mössbauer splittings were mostly 1.6 to 3 times too large."}, "notes": ["The gradients are for atoms at rest. Vzz is the tensor's principal value of largest size.", "Spin–orbit coupling is left out, which can move the gradients at and beside Ce and Sn. In our tests it moved some heavy elements' by next to nothing, and Bi's in Bi₂Se₃ by over half.", "The gradients are those of the magnetic state, whose order, uneven filling of the orbitals or slight distortion can give a site a gradient or an asymmetry that the structure's symmetry forbids. Where it makes a site's atoms differ, the largest is given.", "The remaining notes are on the crystal's structure and ground state.", "r²SCAN leaves the 4f electron of trivalent Ce at the Fermi level, which can make an insulator a metal. A partly filled 4f shell has several states in r²SCAN, and a calculation can end in one that is up to 0.1 eV per atom above the lowest.", "r²SCAN can give a metal moments that are too large, or that the real one lacks, and can choose the wrong order."], "caution": "Some of these results are doubtful; see the notes after them.", "values": {"sites": {"Ce": {"Vzz_1e21_V_per_m2": null}, "Ag": {"Vzz_1e21_V_per_m2": 4.6, "asymmetry": 0.0, "Vzz_axis": "along c"}, "Sn": {"Vzz_1e21_V_per_m2": 4.57, "asymmetry": 0.02}}}, "structure": {"cell": {"a": 4.806, "c": 7.764}, "sites": [["Ce", "2a", 0, 0, 0], ["Ag", "2b", "1/3", "2/3", 0.2007], ["Sn", "2b", "1/3", "2/3", 0.7803]], "relaxed_in": "r²SCAN", "starting_structure": "a calculated one from the Materials Project"}, "ground_state": {"method": "r²SCAN", "program": "dft", "energy_above_hull_meV_per_atom": 0, "magnetic_order": "antiferromagnetic"}, "notes_on_the_results": {"notes": ["In 10²¹ V/m², Vzz comes out as −2.91 (asymmetry 0.04) at Ce. That isn't given as a value, since the f shell may be partly filled, and this calculation can't be relied on for which of its orbitals are filled.", "Among the atoms of Ag, Vzz lies along 2 different directions.", "By Löwdin's projections, Ag's d orbitals hold 9.75 electrons, and dxy + dx²−y² − (dxz + dyz)/2 − dz² is −0.05, with z along the axis of Vzz. These counts move charge from anions to cations, so they compare only between sites with like neighbours, and to about 0.03 electron. A positive imbalance makes Vzz more positive, but uneven p orbitals, which aren't counted, often outweigh it.", "At Sn, a coarser mesh of k-points may change the gradient by up to a quarter, or by 0.04 × 10²¹ V/m² where it is small.", "The remaining notes are on the crystal's structure and ground state.", "Learned potentials relaxed some other structures of this formula and put them higher, and DFT didn't calculate them, so one may still be lower."]}, "run_times": {"this_property": ["r²SCAN single point with electric field gradients, 2 runs (12 atoms, spin-polarised): 2.1 min (300 k-points) and 2.5 min (600 k-points) on 16 vCPUs (AMD EPYC).", "r²SCAN single point (12 atoms, 350 k-points, spin-polarised): 2.0 min on 16 vCPUs (AMD EPYC).", "Together these used 1.8 vCPU-hours."]}}